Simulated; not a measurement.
{"formula": "Ba2IrO4", "space_group": "I4/mmm", "property": "dilute substitutional solute", "of": {"solute": "Ag"}, "method": {"name": "r²SCAN supercell, relaxed in a fixed cell and corrected for its strain", "program": "dft", "known_error": "In pure non-magnetic metals, plain r²SCAN missed 22 measured heats of solution by 0.13 eV on average and up to 0.5, 32 changes of volume by 0.6 Å³ and up to 3.8, with transition metals' the worst, and 18 bindings with a vacancy by 0.07 eV and up to 0.2, and all three heats at saturation were 0.3 to 0.7 eV too high; no compound was checked; no magnet was checked in this functional."}, "notes": ["One atom of Ag took the place of one of Ir or Ba or O in a ferromagnetic supercell of 63 atoms that repeats every 10.8 Å, and the atoms were relaxed in the fixed cell. Each of four unlike sites was calculated.", "An element's sites are numbered in the order in which the structure lists them.", "The values leave out spin–orbit coupling.", "The remaining notes are on the crystal's structure and ground state.", "Without a U, r²SCAN can turn an insulating oxide or halide with moments into a metal.", "The magnetic orders were compared without spin–orbit coupling, which is strong on Ir, and can change which is lowest.", "r²SCAN can give a metal moments that are too large, or that the real one lacks, and can choose the wrong order."], "caution": "The crystal's structure or ground state is in some doubt; see the notes after the results.", "values": {"replaces": "Ir", "heat_of_solution_from_its_element_eV": 0.85, "chemical_potential_of_the_replaced_atom_for_that_heat_from_its_element_eV": -0.37, "heat_of_solution_at_saturation_eV": 0.85, "change_of_volume_Å3_per_solute_atom": 13.7, "solute_moment_μB": 0.4}, "structure": {"cell": {"a": 4.011, "c": 13.372}, "sites": [["Ba", "4e", 0, 0, 0.3546], ["Ir", "2a", 0, 0, 0], ["O", "4c", 0, 0.5, 0], ["O", "4e", 0, 0, 0.1544]], "relaxed_in": "r²SCAN", "starting_structure": "a calculated one from the Materials Project"}, "ground_state": {"method": "r²SCAN", "program": "dft", "energy_above_hull_meV_per_atom": 14, "magnetic_order": "ferromagnetic", "kind_of_order_is_decided_in_this_method": false}, "notes_on_the_results": {"notes": ["Its heat of solution on Ir is 0.85 eV, counted from fcc Ag (space group Fm-3m). That is for the growth of the host that favours the solute most, with a chemical potential, counted from the element at 0 K, of −0.37 eV for Ir, in equilibrium with solid Ba₅Ir₂O₉ (structure by analogy), solid Ba₄Ir₃O₁₀ from the Materials Project and solid Ba₅Ir₂O₁₀ (structure by analogy). The heat would be 2.08 eV on Ba, 4.56 eV on O2 and 5.32 eV on O1, in the growth that favours each. So those differences needn't be site preferences. The Ag prefers the site of Ir to that of Ba by 1.23 eV where the host is grown poorest in Ir or Ba, and the site of Ir to that of Ba by 1.05 eV where it is poorest in O. None of the compounds of Ag that were calculated would form first in that growth, so the heat at saturation is the same. The higher the heat at saturation, the less dissolves.", "With the Ag on Ir, relaxing moves the nearest atoms: 6 O by 0.17 Å outwards. The Ag stays on the site, and as nearest neighbours has 6 O at 2.17 to 2.24 Å. By the cell's stress and the host's bulk modulus, each atom of Ag would swell the crystal by 13.7 Å³, or 89% of a mean atom's volume. For the fixed cell's strain, 0.05 eV has been taken off its energy there. For a large misfit, larger cells changed the heats by up to 0.2 eV in our three tests, and may change them by more. The Ag has a moment of 0.36 μB, along the host's. It changes the crystal's net moment by +3.33 μB.", "On Ba the Ag would change the volume by −7.4 Å³, has next to no moment, and has 9 O at 2.49 to 3.04 Å. On O2 it would change the volume by +16.5 Å³, has next to no moment, and has 1 Ir at 2.54 Å and 1 Ba at 2.72 Å.", "With the Ag on O1, a check fails. It changes the moments of atoms over 5.0 Å away by up to 0.4 μB, so the supercell has left the crystal's magnetic state. That bears only on a much dearer site's figure.", "No site between the atoms was calculated. Each cell was relaxed again after the Ag had been pushed 0.3 Å off its place, so that no symmetry could hold it. That lowered the cell's energy by 1.34 eV for the lone Ag on O1, and the results above are for that form. A lower form may still have been missed. Zero-point motion and the entropy of vibrations are left out.", "The remaining notes are on the crystal's structure and ground state.", "The magnetic order is undecided, since the lowest states are too close to rank with confidence.", "Spin–orbit coupling takes the ground state's largest spin moment from 0.41 to 0.21 μB."]}, "run_times": {"this_property": ["Choice of a supercell: 3 s on 16 vCPUs (AMD EPYC).", "r²SCAN single point (7 atoms, 1,728 k-points, spin-polarised): 45 s on 4 vCPUs (AMD EPYC).", "r²SCAN single point, 16 runs (spin-polarised): from 12 s (7 atoms, 1,728 k-points) to 6.5 min (63 atoms, 192 k-points) on 16 vCPUs (AMD EPYC), summing to 22 min.", "r²SCAN single point (63 atoms, 192 k-points, spin-polarised): 6.1 min on 32 vCPUs (AMD EPYC).", "r²SCAN relaxation in a fixed cell, 14 runs (63 atoms, 16 k-points, spin-polarised): from 31 s (4 steps) to 7.7 min (18 steps) on 16 vCPUs (AMD EPYC), summing to 26 min.", "Together these used 16 vCPU-hours.", "Its runs, timed or not, include those on the perfect crystal, but not any shared ones behind its elements' energies and its competing phases."]}}